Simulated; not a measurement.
{"formula": "CuGaSe2", "space_group": "I-42d", "property": "sound speeds, the Debye temperature, and rough estimates of the thermal conductivity", "method": {"name": "Christoffel's equation for sound, starting from the crystal as relaxed in vdW-DF3-opt2", "program": "VASP 6.6.1", "run_in": "vdW-DF3-opt2", "by_quantity": ["Debye temperature, longitudinal speed of sound, transverse speed of sound: vdW-DF3-opt2, from the elastic constants"], "in_general": "The elastic constants, from strained cells in the ground state's own method, give the speeds and the Debye temperature. Cahill's model gives the conductivity of a glass, and Slack's formula a rough one for the crystal, with no scattering calculated and the anharmonicity guessed from Poisson's ratio. In our test on 51 measured crystals, with r²SCAN's elastic constants, Slack's was typically off by a factor of 2.6, either way. The ground state's own program gives the stresses. Our own scripts fit the elastic constants to them, and apply the published formulas."}, "structure": {"cell": {"a": 5.633, "c": 11.178}, "sites": [["Cu", "4a", 0, 0, 0], ["Ga", "4b", 0, 0, 0.5], ["Se", "8d", 0.2431, 0.25, 0.125]], "relaxed_in": "vdW-DF3-opt2", "starting_structure": "a measured one from the Crystallography Open Database"}, "values": {"longitudinal_sound_speed_of_a_polycrystal_in_km/s": 4.32, "shear_sound_speed_of_a_polycrystal_in_km/s": 2.26, "Debye_mean_of_the_sound_speeds_in_km/s": 2.51, "highest_sound_speed_in_any_direction_in_km/s": 4.62, "lowest_sound_speed_in_any_direction_in_km/s": 1.78, "acoustic_impedance_of_a_polycrystal_in_MRayl": 23.6, "Debye_temperature_from_the_elastic_constants_in_K": 266, "least_lattice_thermal_conductivity_at_300_K_by_Cahill's_model_in_W/(m_K)": 0.59, "lattice_thermal_conductivity_at_300_K_by_Slack's_formula_in_W/(m_K)": null}, "notes_on_the_results": {"notes": ["Sound, from the elastic constants by VASP's vdW-DF3-opt2: in a polycrystal 4.32 km/s lengthwise and 2.26 in shear, from a bulk modulus of 64.7 GPa, a shear modulus of 28.0 GPa and a density of 5.45 g/cm³. Its acoustic impedance is 23.6 MRayl.", "The three waves' speeds in km/s are 4.02, 2.67 and 2.66 along a; 4.00, 2.66 and 2.66 along c. Over all directions they range from 1.78 to 4.62.", "Debye temperature: 266 K, from a mean speed of 2.51 km/s, which is over the single crystal's directions and weights the slowest waves most.", "Cahill's model gives 0.59 W/(m K) at 300 K for the conductivity that its lattice would have as a glass, which is roughly the least that it could have.", "In vdW-DF3-opt2 it is a metal, whose electrons carry and scatter heat, so Slack's estimate is left out."]}, "run_times": {"this_calculation": ["The learned potential PET-OMat, finite-difference Hessian to precondition DFT's relaxation, 4 runs (8 atoms): 7 to 12 s each on 4 vCPUs, summing to 38 s.", "VASP, vdW-DF3-opt2 relaxation in a fixed cell for the elastic constants, 4 runs (8 atoms, 12×12×12 k-mesh, 3 steps): 6.6 to 26 min each on 16 vCPUs, summing to 66 min.", "Together these used 18 vCPU-hours."]}}